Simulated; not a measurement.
{"formula": "Zr2RuPdBi2", "space_group": "I-42d", "property": "lattice thermal conductivity", "of": {"temperature_K": 300}, "method": {"name": "the phonons' Boltzmann equation with three-phonon, four-phonon and isotope scattering, and wave-like tunnelling between branches, on forces from r²SCAN", "program": "The DFT code, phono3py 4.13 and FourPhonon 1.3, with our own scripts for the force constants", "known_error": "In our test of r²SCAN near 300 K on 44 crystals that are bonded in three dimensions, it lay typically 13% above single crystals' measured values and 50% above polycrystals', and one in ten was off by a factor of 2."}, "notes": ["The crystal is taken as perfectly ordered, and any mixing of its elements on one kind of site, as in a solid solution, would usually lower the conductivity, and greatly if their masses differ widely.", "The conductivity is a mean over directions, for the perfect lattice as it is at 0 K, whether or not that survives to this temperature.", "The force constants were fitted to the forces in 118 randomly displaced supercells, with Born charges found by perturbation theory with r²SCAN.", "The strongest bonds set the cubic forces' share, which says little of a loosely held atom.", "The carriers' medians are weighted by the heat that each mode carries, and that of the free path needn't be the product of the other two. These medians follow whichever modes still carry the heat, so more scattering can raise them.", "Branches are counted from the lowest at each wavevector.", "The phonons' mesh has 810 wavevectors, and a listed mode's share of the heat is that of all its equivalent wavevectors together. The modes nearest Γ also stand for the longer waves that the mesh misses, so their shares, and those of the lowest frequencies, depend on the mesh.", "Tunnelling between branches is in the conductivity, and is left out of the shares of the heat and of the medians.", "Wavevectors q are in the reciprocal axes of the conventional cell.", "The vibrations are calculated without spin–orbit coupling, which can shift them with such heavy atoms."], "caution": "The crystal's structure or ground state is in some doubt; see the notes after the results.", "values": {"conductivity_W_per_m_K": 8.3, "conductivity_by_axis_W_per_m_K": {"a": 8.3, "b": 8.3, "c": 8.3}, "isotopically_pure_conductivity_W_per_m_K": 8.4, "conductivity_in_100_nm_grains_W_per_m_K": 4.5, "frequency_below_which_heat_is_carried_in_100_nm_grains_cm-1": {"50%": 59, "90%": 102}, "percent_of_heat_by_the_lowest_three_branches_in_100_nm_grains": 69, "lattice_thermal_diffusivity_mm2_per_s": 4.7, "isochoric_heat_capacity_MJ_per_m3_K": 1.78, "heat_carriers": {"median_free_path_nm": 74, "median_speed_km_per_s": 2.2, "median_lifetime_ps": 30, "percent_of_heat_capacity_that_carries_half_the_heat": 1.2}, "frequency_below_which_heat_is_carried_cm-1": {"50%": 50, "90%": 89}, "percent_of_heat_by_frequency_cm-1": {"0 to 20": 11, "20 to 40": 26, "40 to 60": 31, "60 to 80": 19, "80 to 100": 7, "100 to 120": 2, "over 120": 4}, "percent_of_heat_by_branch": {"1": 24, "2": 27, "3": 30, "4": 4, "5": 2, "6": 1, "7 to 36": 12}, "modes_that_carry_the_most_heat": [{"branch": 3, "at": "q = (1/9, 0, 1/5)", "equivalent_wavevectors": 8, "frequency_cm-1": 34, "speed_km_per_s": 4.2, "lifetime_ps": 75, "percent_of_heat": 4.0}, {"branch": 3, "at": "q = (1/9, 0, 0)", "equivalent_wavevectors": 4, "frequency_cm-1": 25, "speed_km_per_s": 4.4, "lifetime_ps": 99, "percent_of_heat": 3.4}, {"branch": 3, "at": "q = (1/9, 1/9, 1/5)", "equivalent_wavevectors": 8, "frequency_cm-1": 42, "speed_km_per_s": 4.2, "lifetime_ps": 57, "percent_of_heat": 2.6}, {"branch": 3, "at": "q = (2/9, 1/9, 1/5)", "equivalent_wavevectors": 16, "frequency_cm-1": 59, "speed_km_per_s": 3.9, "lifetime_ps": 32, "percent_of_heat": 2.1}, {"branch": 2, "at": "q = (1/9, 0, 0)", "equivalent_wavevectors": 4, "frequency_cm-1": 13, "speed_km_per_s": 2.2, "lifetime_ps": 220, "percent_of_heat": 2.0}, {"branch": 3, "at": "q = (1/9, 0, 2/5)", "equivalent_wavevectors": 8, "frequency_cm-1": 51, "speed_km_per_s": 4.1, "lifetime_ps": 49, "percent_of_heat": 1.9}, {"branch": 1, "at": "q = (1/9, 0, 1/5)", "equivalent_wavevectors": 8, "frequency_cm-1": 17, "speed_km_per_s": 2.3, "lifetime_ps": 120, "percent_of_heat": 1.9}, {"branch": 1, "at": "q = (1/9, 0, 0)", "equivalent_wavevectors": 4, "frequency_cm-1": 12, "speed_km_per_s": 2.2, "lifetime_ps": 210, "percent_of_heat": 1.9}], "heat_capacity_weighted_anharmonic_linewidth_percent_of_frequency": 0.58, "cubic_forces_at_classical_thermal_displacements_percent_of_harmonic": 14, "four_phonon_percent_of_heat_carrying_phonons_scattering": 3, "tunnelling_percent_of_conductivity": 2}, "structure": {"cell": {"a": 6.45, "c": 12.856}, "sites": [["Zr", "8d", 0.2405, 0.25, 0.125], ["Ru", "4a", 0, 0, 0], ["Pd", "4b", 0, 0, 0.5], ["Bi", "8d", 0.7521, 0.25, 0.125]], "relaxed_in": "r²SCAN", "starting_structure": "a calculated one from the Open Quantum Materials Database"}, "ground_state": {"method": "r²SCAN", "program": "dft", "energy_above_hull_meV_per_atom": 0, "magnetic_order": "none"}, "notes_on_the_results": {"notes": ["The conductivity would be 3% higher without four-phonon scattering, and 1% lower in the relaxation-time approximation.", "Our own correction for the longest sound waves, which phono3py's mesh samples poorly, gives 10% of the conductivity.", "The grains' walls are taken to scatter every phonon. The conductivity in grains includes 0.21 W/(m K) of tunnelling, which was calculated again with the walls' scattering added to the modes' widths.", "By the fitted force constants, the lowest optical mode at Γ is 79 cm⁻¹, moving the atoms mostly perpendicular to c, with 72% of its kinetic energy on Bi and 11% on Zr; and the lowest mode of the waves that double the cell, at the zone-boundary point q = (0, 0, 1), is 52 cm⁻¹, moving the atoms mostly perpendicular to c, with 59% of its kinetic energy on Bi, 18% on Zr, 13% on Ru and 11% on Pd. A mode can be low because its atoms are heavy, so these shares needn't show which atom is held most loosely.", "A separate calculation of its harmonic spectrum, by frozen waves, found no imaginary mode at its own wavevectors.", "The remaining notes are on the crystal's structure and ground state.", "Spin–orbit coupling narrows the gap in r²SCAN little, if at all. In our tests on such compounds of Pb, Bi or Po, that gap was typically 20 to 30% narrower than HSE06's, which may itself be too wide."]}, "run_times": {"this_property": ["Drawing of randomly displaced supercells: 2 s on 4 vCPUs (AMD EPYC).", "r²SCAN single point, 112 runs: from 13 s (36 atoms, 12 k-points) to 79 s (60 atoms, 16 k-points) on 16 vCPUs (AMD EPYC), summing to 47 min.", "r²SCAN single point, 10 runs (36 atoms, 9 k-points): 42 to 64 s each on 4 vCPUs (Intel Xeon), summing to 9.3 min.", "r²SCAN DFPT permittivity and Born charges with their ground state (12 atoms, 5×5×5 k-mesh, further k-points of its own for the field's response): 67 s on 16 vCPUs (AMD EPYC).", "phono3py and FourPhonon, phonon Boltzmann transport with three-phonon scattering and randomly sampled four-phonon processes, after a fit of force constants to given forces (12 atoms, 810 three-phonon q-points): 3.7 min on 16 vCPUs (AMD EPYC).", "Together these used 14 vCPU-hours."]}}